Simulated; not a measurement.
{"reaction": "[GaMe]2 → 2 GaMe", "what": "Splitting the dimer of methylgallium, in the gas", "ligands": {"Me": "methyl"}, "about": "Each species is calculated as one uncharged molecule in vacuum, in its lowest form found, whatever its form in a real solid, liquid or vapour. Molecules are chosen to fill series, and some have never been made.", "series": ["Splitting the dimer of MMe, in the gas", "Splitting the dimer of GaZ, in the gas"], "method": {"program": "The DFT code, in Gaussian basis sets, with all electrons and scalar relativity (X2C).", "structures": "Shapes, conformers and spins were searched with the learned potential OrbMol-v2. The lowest few of each spin were then relaxed in PBE0-D3(BJ), which also gave the harmonic vibrations. That used x2c-TZVPPall on C and H, and the energies' basis on other atoms.", "energies": "Single points on those structures, each with a search for lower electronic states, in x2c-TZVPPall (quadruple zeta from K on) with added diffuse functions, and with no counterpoise correction. Open shells are unrestricted, and so is a singlet where that lowers it. Each species has the spin that is lowest in ωB97M-V, which is the main method. ωB97M(2) is a double hybrid.", "CCSD(T)": "On restricted Hartree–Fock orbitals, in x2c-TZVPPall, plus MP2's change on going to x2c-QZVPPall with added diffuse functions. Hf to Hg instead have cc-pwCVTZ-PP and cc-pwCVQZ-PP, with core potentials. The valence is correlated, with any shells just under it, and the rest is frozen. It isn't extrapolated to a complete basis.", "thermal_terms": "An ideal gas at 1 bar, of rigid rotors with PBE0-D3(BJ)'s unscaled harmonic vibrations. The entropy of modes under about 100 cm⁻¹ is damped by Grimme's formula. Only one conformer counts, so entropies and free energies of floppy molecules are rough. All the methods share these terms, and the spin–orbit shift.", "charges_and_bond_orders": "Intrinsic charges and spin populations come from the DFT code's own form of intrinsic atomic orbitals, and bond orders are Wiberg–Mayer indices in similar orbitals.", "spin_orbit_coupling": "Only degenerate radicals' first-order lowering is counted, from their PBE0 orbitals, or for a free atom from the DFT code's built-in PBE atom."}, "check_against_measurements": "On 20 measured enthalpies of splitting dimers (halides of Li, Na, K, Al, Ga, In, Sn and Fe, and Al2Me6), ωB97M-V is off by a mean of 5 kJ/mol (3.1%), and passes the marks that were set beforehand. Its changes between like molecules are 14% off, and 28 of the 28 clear ones have the right sign. The other methods' mean errors are PBE0-D3(BJ) 3.7%, r²SCAN-D4 3.7%, ωB97M(2) 2.9%, CCSD(T) 1.5% on 12. CCSD(T)'s leaves out 2 cases with a free Cu atom or opposed spins, withheld by a rule made after this check showed that such values can be far off.", "check_of_the_search": "Of 139 random reactions that were searched again, with 2.5 times the effort and other random starts, 0 of 263 species and 2 of 32 saddles came out over 4 kJ/mol lower. The largest fall in a barrier was 41 kJ/mol (13%). The reaction enthalpies moved by a mean of 0.1 kJ/mol (0.04%). That leaves out 1 whose repeat hadn't ended.", "products_less_reactants": {"enthalpy_at_298_K_kJ_per_mol": {"ωB97M-V": 21.5, "PBE0-D3(BJ)": 39.4, "r²SCAN-D4": 50.3, "ωB97M(2)": 25.1, "CCSD(T)": 25.4}, "agreement": "The 5 values agree on its sign. They span 29 kJ/mol, or 134% of ωB97M-V's.", "its_parts_kJ_per_mol": {"ωB97M-V electronic energy": 28.9, "spin–orbit shift": 0.0, "PBE0-D3(BJ) zero-point energy": -6.5, "heating to 298 K": -0.9}, "PBE0-D3(BJ)_entropy_at_298_K_J_per_mol_K": 122, "ωB97M-V_Gibbs_energy_at_1_bar_kJ_per_mol": {"298 K": -15, "500 K": -42, "700 K": -68}, "D3(BJ)_dispersion's_part_of_PBE0's_value_kJ_per_mol": 6.3}, "ceilings_on_the_rate": {"method": "A rough ceiling, as no path was searched: the equilibrium constant, times the rate at which the two products would rejoin if every collision of hard spheres 5 Å across did so, and at most kT/h. A barrier to rejoining, a change of spin or the need to line up makes the real rate lower, perhaps by powers of ten. It's the forward rate alone, in the high-pressure limit, so a small molecule at a reactor's pressure can be far slower, and a surface far faster. The rates aren't checked against measurements, and an error of 10 kJ/mol changes one 8-fold at 300 °C. The methods share their entropies, whose error can be tenfold too, and isn't in the spread.", "200 °C": {"log10_of_the_rate_per_s": {"ωB97M-V": 13.0, "PBE0-D3(BJ)": 11.7, "r²SCAN-D4": 10.5, "ωB97M(2)": 13.0, "CCSD(T)": 13.0}, "spread_across_methods_in_powers_of_ten": 2.5, "at the cap that kT/h sets": ["ωB97M-V", "ωB97M(2)", "CCSD(T)"]}, "300 °C": {"log10_of_the_rate_per_s": {"ωB97M-V": 13.1, "PBE0-D3(BJ)": 12.5, "r²SCAN-D4": 11.5, "ωB97M(2)": 13.1, "CCSD(T)": 13.1}, "spread_across_methods_in_powers_of_ten": 1.6, "at the cap that kT/h sets": ["ωB97M-V", "ωB97M(2)", "CCSD(T)"]}, "400 °C": {"log10_of_the_rate_per_s": {"ωB97M-V": 13.1, "PBE0-D3(BJ)": 13.0, "r²SCAN-D4": 12.2, "ωB97M(2)": 13.1, "CCSD(T)": 13.1}, "spread_across_methods_in_powers_of_ten": 1.0, "at the cap that kT/h sets": ["ωB97M-V", "ωB97M(2)", "CCSD(T)"]}}, "species": [{"species": "[GaMe]2", "name": "methylgallium dimer", "formula": "C2H6Ga2", "spin": "singlet", "starts_relaxed": {"by the learned potential": 48, "by DFT, until clearly higher": 3}, "in_PBE0-D3(BJ)": {"bonds_to_the_centre": [{"ligand": "Me", "count": 1, "binds": "bridging", "distances_Å": {"Ga–C": [2.24, 2.492]}, "sum_of_those_bonds'_orders": 0.98, "ligand's_intrinsic_charge_e": -0.31}, {"ligand": "Me", "count": 1, "distances_Å": {"Ga–C": 1.999}, "bond_order": 0.86, "relaxed_force_constant_N_per_m": 180, "ligand's_intrinsic_charge_e": -0.31}], "distance_between_the_centres_Å": 2.6, "bond_order_between_the_centres": 0.86, "centre's_charge_e": {"intrinsic": 0.15, "Bader": 0.41}, "dipole_moment_D": 1.02, "highest_filled_level_eV": -5.56, "orbital_gap_eV": 3.42, "zero_point_energy_kJ_per_mol": 181.8, "entropy_at_298_K_J_per_mol_K": 380, "strongest_harmonic_infrared_bands_[cm⁻¹,km/mol]": [[198, 39], [356, 55], [516, 45], [579, 128], [1429, 33]], "atoms_Å": "Ga 0.000 0.000 0.000; C -2.033 0.461 -0.819; H -2.049 1.516 -0.524; H -1.752 0.419 -1.878; H -3.073 0.116 -0.767; Ga -2.005 -1.476 0.749; C -3.954 -1.915 0.680; H -4.259 -2.156 -0.342; H -4.173 -2.771 1.320; H -4.552 -1.064 1.018"}}, {"species": "GaMe", "name": "methylgallium", "formula": "CH3Ga", "spin": "singlet", "spins_tried": ["singlet", "triplet"], "starts_relaxed": {"by the learned potential": 22, "by DFT, until clearly higher": 6}, "in_PBE0-D3(BJ)": {"bonds_to_the_centre": [{"ligand": "Me", "count": 1, "distances_Å": {"Ga–C": 2.027}, "bond_order": 0.92, "relaxed_force_constant_N_per_m": 171, "ligand's_intrinsic_charge_e": -0.37}], "centre's_charge_e": {"intrinsic": 0.37, "Bader": 0.52}, "dipole_moment_D": 0.37, "highest_filled_level_eV": -5.67, "orbital_gap_eV": 4.37, "zero_point_energy_kJ_per_mol": 87.7, "entropy_at_298_K_J_per_mol_K": 251, "strongest_harmonic_infrared_bands_[cm⁻¹,km/mol]": [[486, 90], [1169, 25], [1422, 24], [3005, 12], [3096, 38]], "atoms_Å": "Ga 0.000 0.000 0.000; C 1.151 -0.865 -1.428; H 0.825 -0.569 -2.431; H 2.202 -0.574 -1.320; H 1.099 -1.958 -1.369"}}], "notes_on_the_results": {"remarks": ["The dimer is bridged by 1 Me."]}, "run_times": ["search over shapes, conformers and spins, with the learned potential OrbMol-v2, 2 runs (5 to 10 atoms): 19 to 72 s each on 4 vCPUs (AMD EPYC).", "PBE0-D3(BJ) relaxations and vibrations, in the DFT code, 2 runs (5 to 10 atoms): 108 to 297 s each on 4 vCPUs (AMD EPYC).", "single points in four functionals, with PBE0's charges and bond orders, in the DFT code, 2 runs (5 to 10 atoms): 32 to 133 s each on 4 vCPUs (AMD EPYC).", "CCSD(T) in a triple-zeta basis, and MP2 in a quadruple-zeta one, in the DFT code (10 atoms): 31 s on 16 vCPUs (AMD EPYC).", "CCSD(T) in a triple-zeta basis, and MP2 in a quadruple-zeta one, in the DFT code (5 atoms): 10 s on 4 vCPUs (AMD EPYC)."]}